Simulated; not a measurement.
{"formula": "BaCaMgAsP", "space_group": "Cmc2_1", "property": "point defect", "of": {"defect": "O on As's site"}, "method": {"name": "DD-RSH-CAM supercell at one k-point, with the atoms held where r²SCAN+rVV10 left them after a search in PBEsol, and corrected for its size", "program": "VASP 6.6.1, with our DFT code for the band gap and the permittivities, and pydefect 0.10.1 for the correction", "known_error": "Seventeen donors' levels were 0.19 eV from measured ones on average, but the six deeper than 0.1 eV were 0.4 off and the worst 1.7."}, "notes": ["Charges from +1 to −1 were calculated, in a supercell of 50 atoms whose images lie 11.3 Å apart. There, at one mean-value k-point, away from Γ, VASP relaxed ten defect structures with PBEsol, and then, with r²SCAN+rVV10, the best at each charge that the defect held. A relaxation stops, often at its first step in the second functional, once it is predicted to gain under 4 meV more in the first or 8 meV in the second, and that gain is counted. One that runs out of steps may have up to 50 meV left. The size correction (after Kumagai and Oba) uses a static permittivity of 14.7 to 17.4 by axis.", "Only the nearest neighbours are listed, so longer bonds may be left out.", "A shallow level's depth isn't the hybrid's own, since the model takes its mass and permittivity from the study in r²SCAN."], "caution": "Some of these results are doubtful; see the notes after them.", "structure": {"cell": {"a": 4.394, "b": 17.381, "c": 7.118}, "sites": [["Ba", "4a", 0, 0.2018, 0], ["Ca", "4a", 0, 0.0287, 0.309], ["Mg", "4a", 0, 0.4066, 0.1412], ["As", "4a", 0, 0.4443, 0.5171], ["P", "4a", 0, 0.1613, 0.5511]], "relaxed_in": "r²SCAN+rVV10", "starting_structure": "a calculated one from the Open Quantum Materials Database"}, "values": {"host_band_gap_eV": 1.46, "stable_charges": [1, 0], "further_charges_may_be_stable": true, "transition_levels": [{"charges": "+1/0", "above_valence_band_eV": 1.45, "below_conduction_band_eV": 0.02, "kind": "shallow donor"}]}, "ground_state": {"method": "r²SCAN+rVV10", "program": "our DFT code", "energy_above_hull_meV_per_atom": 4, "magnetic_order": "none"}, "notes_on_the_results": {"notes": ["VASP then ran DD-RSH-CAM on two of the defect's structures and on the perfect cell, with the atoms held. Those are the states that were stable in r²SCAN or might become so, and the hybrid hasn't tested any other charge. The valence-band top is the perfect cell's highest level, moved by r²SCAN's step from its k-point to the true top, and the gap of 1.5 eV is DD-RSH-CAM's by our DFT code. DD-RSH-CAM's share of exact exchange falls from 100% at short range to 13% at long range, which is the inverse of the crystal's electronic permittivity, and is half way between at 0.4 Å.", "As the Fermi level rises through the gap, the defect's charge goes from +1 to 0. (+1/0) is shallow: no deeper state of its electron was found, and a hydrogen-like model with a calculated band mass of 0.36 free-electron masses binds it by roughly 0.019 eV. No negative state was found to be stable in the gap.", "Counting from the valence-band top, the study from r²SCAN+rVV10's energies, in HSE06's gap of 1.3 eV, has (+1/0) shallow, about 0.019 eV from the conduction-band bottom by a hydrogen-like model.", "At a charge of +1, it has 2 Mg at 2.09 to 2.14 Å and 2 Ca at 2.39 Å, where As had 2 Mg at 2.75 Å, 4 Ca at 3.03 to 3.06 Å and 2 Ba at 3.36 Å (of which 2 Ba are now 4.03 Å away and 2 Ca are now 3.58 to 3.62 Å away), and lies 0.9 Å off the site.", "At a charge of −1 the extra electrons spread widely from each of the search's usual starting structures that settled in PBEsol, whose conduction band lies too low. So four distorted starting structures were relaxed again at a k-point where that band lies 0.25 eV higher. None gave a settled structure with those electrons localised in the gap. A DX centre isn't ruled out.", "The remaining notes are on the crystal's structure and ground state.", "At its size, the gap in r²SCAN+rVV10 is typically 20 to 40% too narrow, by our tests, and can be under half the real one."]}, "run_times": {"this_property": ["Our DFT code, r²SCAN DFPT permittivity and Born charges with their ground state (10 atoms, 120 k-points, further k-points of its own for the field's response): 30 s on 16 vCPUs (AMD EPYC).", "Our DFT code, RPA@r²SCAN dielectric matrix at one q-point with its ground state (10 atoms, 4 k-points, 1,134 empty bands, 150 eV screening cutoff): 48 s on 16 vCPUs (Intel Xeon).", "Our DFT code, DD-RSH-CAM single point (10 atoms, 48 k-points): 71 s on 16 vCPUs (Intel Xeon).", "Our DFT code, DD-RSH-CAM's screened stand-in single point with band energies (10 atoms, 48 k-points, bands at 3 k-points): 1.8 min on 16 vCPUs (Intel Xeon).", "Our DFT code, r²SCAN single point, 2 runs (10 atoms): 15 s (40 k-points) and 27 s (162 k-points) on 4 vCPUs (AMD EPYC).", "Our DFT code, r²SCAN single point with band energies, 2 runs (10 atoms, 40 k-points): 12 s (bands at 8 k-points) and 29 s (bands at 63 k-points) on 4 vCPUs (AMD EPYC).", "Our DFT code, HSE06 single point with band energies (10 atoms, 48 k-points, bands at 2 k-points): 2.2 min on 16 vCPUs (Intel Xeon).", "Our DFT code, r²SCAN single point with band energies (10 atoms, 80 k-points, bands at 4 k-points): 15 s on 4 vCPUs (Intel Xeon).", "Our DFT code, r²SCAN DFPT Γ-point phonons, permittivity and Born charges with their ground state (10 atoms, 120 k-points, further k-points of its own for the field's response): 2.9 min on 16 vCPUs (Intel Xeon).", "pydefect, finite-size charge corrections, 10 runs: 2 to 3 s each on 4 vCPUs, summing to 22 s.", "Its runs, timed or not, include those on the perfect crystal, and the semilocal search for the defect's structures."]}}